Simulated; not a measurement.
{"series": "infrared bands: dissociative adsorption, as the face changes (reaction: Si₂H₆(g) → SiH₃* + SiH₃*; crystal: Si; cover of the other sites: H; site's atoms: Si and Ge)", "what_changes": "the face", "about": "These values are gathered from the members' own records, and the series may have further members that aren't given here. A pair of members is compared in the methods that have both. The methods disagree on it if two put it in opposite orders, each by more than any stated margin, and it's otherwise too close to tell if one is within that margin. Signs are counted likewise. A percentage is null where the mean size is within the margin. Agreement between methods doesn't show that they're right.", "quantities": [{"quantity": "the harmonic wavenumber of the mean M–H stretch of MH₃, after the step, in cm⁻¹", "methods_and_checks": ["Plane-wave PAW DFT on slabs in VASP 6.6.1, with each method's force constants at its own minimum, for the atoms around the named group alone. In the quantity's name, M stands for an added group's central atom, A for one of the face's own atoms other than C, N, O or a chalcogen, and Hal for a halogen. A mean is over r²SCAN+rVV10's modes of that motion, by our code's assignment, whatever their phase or intensity, so neither it nor a highest mode need be where a member's band peaks. The other methods' modes are matched to those. Anharmonicity, which these values lack, lowers a stretch of H by about 4%, or more if it's hydrogen-bonded. Against 31 measured bands of groups on semiconductors, r²SCAN+rVV10's wavenumbers (with anharmonicity for stretches of H, and otherwise harmonic) are a median 0.6% off, or 12 cm⁻¹, with 12 too high. 30 are within 6%, and the worst is 7% off. Of 23 differences of 20 cm⁻¹ or more between like bands, 23 have the right sign, and their median error is 30%. That passed our marks, which were a median of 2.5%, nine in ten within 6%, four signs in five, and differences to 50%."], "members": [{"member": "(001)-2×1, at the two atoms of one dimer (bare Si and bare Ge)", "note": "Here it mixes the Si–H stretch of SiH₃ on Ge (50%) and the Si–H stretch of SiH₃ on Si (50%).", "r²SCAN+rVV10": 2210.0, "rev-vdW-DF2": 2141.0, "PBEsol": 2142.0}, {"member": "(110), at two bonded surface atoms (bare Si and bare Ge)", "note": "Here it mixes the Si–H stretch of SiH₃ on Ge (50%) and the Si–H stretch of SiH₃ on Si (50%).", "r²SCAN+rVV10": 2214.0, "rev-vdW-DF2": 2144.0, "PBEsol": 2141.0}], "agreement": {"margin": 10.0, "all methods": {"on_each_member's_sign": {"agree": 2, "disagree": 0}, "on_each_pair's_order": {"agree": 0, "disagree": 0, "too_close_to_tell": 1}}, "rev-vdW-DF2 against r²SCAN+rVV10": {"on_each_member's_sign": {"agree": 2, "disagree": 0}, "on_each_pair's_order": {"agree": 0, "disagree": 0, "too_close_to_tell": 1}, "mean_difference": -69.5, "mean_absolute_difference_as_percent_of_the_mean_size": 3.1, "mean_absolute_difference_in_changes_between_members_as_percent_of_their_mean_size": null}, "PBEsol against r²SCAN+rVV10": {"on_each_member's_sign": {"agree": 2, "disagree": 0}, "on_each_pair's_order": {"agree": 0, "disagree": 0, "too_close_to_tell": 1}, "mean_difference": -70.5, "mean_absolute_difference_as_percent_of_the_mean_size": 3.2, "mean_absolute_difference_in_changes_between_members_as_percent_of_their_mean_size": null}}}, {"quantity": "the harmonic wavenumber of the mean umbrella of MH₃, after the step, in cm⁻¹", "methods_and_checks": ["Plane-wave PAW DFT on slabs in VASP 6.6.1, with each method's force constants at its own minimum, for the atoms around the named group alone. In the quantity's name, M stands for an added group's central atom, A for one of the face's own atoms other than C, N, O or a chalcogen, and Hal for a halogen. A mean is over r²SCAN+rVV10's modes of that motion, by our code's assignment, whatever their phase or intensity, so neither it nor a highest mode need be where a member's band peaks. The other methods' modes are matched to those. Anharmonicity, which these values lack, lowers a stretch of H by about 4%, or more if it's hydrogen-bonded. Against 31 measured bands of groups on semiconductors, r²SCAN+rVV10's wavenumbers (with anharmonicity for stretches of H, and otherwise harmonic) are a median 0.6% off, or 12 cm⁻¹, with 12 too high. 30 are within 6%, and the worst is 7% off. Of 23 differences of 20 cm⁻¹ or more between like bands, 23 have the right sign, and their median error is 30%. That passed our marks, which were a median of 2.5%, nine in ten within 6%, four signs in five, and differences to 50%."], "members": [{"member": "(001)-2×1, at the two atoms of one dimer (bare Si and bare Ge)", "note": "Here it mixes the umbrella of SiH₃ on Ge (50%) and the umbrella of SiH₃ on Si (50%).", "r²SCAN+rVV10": 857.0, "rev-vdW-DF2": 826.0, "PBEsol": 802.0}, {"member": "(110), at two bonded surface atoms (bare Si and bare Ge)", "note": "Here it mixes the umbrella of SiH₃ on Ge (50%) and the umbrella of SiH₃ on Si (50%).", "r²SCAN+rVV10": 865.0, "rev-vdW-DF2": 836.0, "PBEsol": 806.0}], "agreement": {"margin": 10.0, "all methods": {"on_each_member's_sign": {"agree": 2, "disagree": 0}, "on_each_pair's_order": {"agree": 0, "disagree": 0, "too_close_to_tell": 1}}, "rev-vdW-DF2 against r²SCAN+rVV10": {"on_each_member's_sign": {"agree": 2, "disagree": 0}, "on_each_pair's_order": {"agree": 0, "disagree": 0, "too_close_to_tell": 1}, "mean_difference": -30.0, "mean_absolute_difference_as_percent_of_the_mean_size": 3.5, "mean_absolute_difference_in_changes_between_members_as_percent_of_their_mean_size": null}, "PBEsol against r²SCAN+rVV10": {"on_each_member's_sign": {"agree": 2, "disagree": 0}, "on_each_pair's_order": {"agree": 0, "disagree": 0, "too_close_to_tell": 1}, "mean_difference": -57.0, "mean_absolute_difference_as_percent_of_the_mean_size": 6.6, "mean_absolute_difference_in_changes_between_members_as_percent_of_their_mean_size": null}}}, {"quantity": "the harmonic wavenumber of the highest heavy-atom stretch of MH₃, after the step, in cm⁻¹", "methods_and_checks": ["Plane-wave PAW DFT on slabs in VASP 6.6.1, with each method's force constants at its own minimum, for the atoms around the named group alone. In the quantity's name, M stands for an added group's central atom, A for one of the face's own atoms other than C, N, O or a chalcogen, and Hal for a halogen. A mean is over r²SCAN+rVV10's modes of that motion, by our code's assignment, whatever their phase or intensity, so neither it nor a highest mode need be where a member's band peaks. The other methods' modes are matched to those. Anharmonicity, which these values lack, lowers a stretch of H by about 4%, or more if it's hydrogen-bonded. Against 31 measured bands of groups on semiconductors, r²SCAN+rVV10's wavenumbers (with anharmonicity for stretches of H, and otherwise harmonic) are a median 0.6% off, or 12 cm⁻¹, with 12 too high. 30 are within 6%, and the worst is 7% off. Of 23 differences of 20 cm⁻¹ or more between like bands, 23 have the right sign, and their median error is 30%. That passed our marks, which were a median of 2.5%, nine in ten within 6%, four signs in five, and differences to 50%."], "members": [{"member": "(001)-2×1, at the two atoms of one dimer (bare Si and bare Ge)", "note": "Here it's the highest heavy-atom stretch of SiH₃ on Si.", "r²SCAN+rVV10": 467.0, "rev-vdW-DF2": 451.0, "PBEsol": 454.0}, {"member": "(110), at two bonded surface atoms (bare Si and bare Ge)", "note": "Here it's the highest heavy-atom stretch of SiH₃ on Si.", "r²SCAN+rVV10": 452.0, "rev-vdW-DF2": 436.0, "PBEsol": 442.0}], "agreement": {"margin": 10.0, "all methods": {"on_each_member's_sign": {"agree": 2, "disagree": 0}, "on_each_pair's_order": {"agree": 1, "disagree": 0}}, "rev-vdW-DF2 against r²SCAN+rVV10": {"on_each_member's_sign": {"agree": 2, "disagree": 0}, "on_each_pair's_order": {"agree": 1, "disagree": 0}, "mean_difference": -16.0, "mean_absolute_difference_as_percent_of_the_mean_size": 3.5, "mean_absolute_difference_in_changes_between_members_as_percent_of_their_mean_size": 0.0}, "PBEsol against r²SCAN+rVV10": {"on_each_member's_sign": {"agree": 2, "disagree": 0}, "on_each_pair's_order": {"agree": 1, "disagree": 0}, "mean_difference": -11.5, "mean_absolute_difference_as_percent_of_the_mean_size": 2.5, "mean_absolute_difference_in_changes_between_members_as_percent_of_their_mean_size": 20.0}}}]}